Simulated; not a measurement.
{"material": "amorphous Al₇₆Hf₁₅Si₉ oxide", "family": "amorphous high-κ oxides", "design": {"base": "Al", "second": "Hf", "second_percent": 15, "third": "Si", "third_percent": 9, "fourth": null, "fourth_percent": 0, "nitrogen": 0}, "nominal_atomic_percent": {"Al": 29.01, "Hf": 5.73, "O": 61.83, "Si": 3.44}, "method": "One cell of this glass, which learned potentials quenched from the melt and DFT then relaxed. One cell's values scatter about the glass's. Springs kept the hot anions from pairing. So fast a quench leaves more disorder than a real glass has, and the composition may really crystallise or unmix. VASP then calculated the cells in r²SCAN+rVV10 at one k-point, without spin. A cell counts as relaxed if no force is over 0.15 eV/Å. A learned potential proposes how the ions follow a strain or a field, and directions in which it slides are pinned. That can leave one cell's modulus a fifth too high. The moduli are Voigt's averages, an upper bound. Neighbours are counted within 1.32 times the cation's usual distance to its three nearest anions, and their means are over the cations. The mean bond length averages each kind of bond's median. The formation energy is from the elements' crystals and molecules, whose runs had their own cutoff and k-meshes, with no correction. The electrons' responses are plain r²SCAN's. The spectrum is of independent electrons on a finer mesh, with the empty bands raised by HSE06's shift. Tauc's line is fitted where α is 30,000 to 200,000 per cm, and no gap is given where it ends well below the cells' lowest transitions. The index is at 633 nm, from ε∞ in a finite field, with that spectrum's dispersion.", "check_against_measurements": {"summary": "Against measurements on dense films and bulk glasses of oxides and oxynitrides, this method's mean error, and its root-mean-square error in a change, were: density 1% low and 5% (45 cases); Young's modulus 18% low and 21% (29 cases); index 1% high and 3% (34 cases); dielectric constant κ 3% low and 37% (76 cases); Tauc gap 13% low and 23% (31 cases, and 1 with no value). Over amorphous materials of all sorts, they were 1% high and 2% for 50 bond lengths, and 1% high and 13% for 53 coordination numbers. No formation energy or thermal conductivity was compared.", "properties": {"density": {"bar": "met", "least_change_taken_as_resolved": "12%"}, "Young's modulus": {"bar": "missed, with an error in a change of 21% (23% among films), against a bar of 11% and 64% for predicting no change", "least_change_taken_as_resolved": "26%"}, "refractive index": {"bar": "missed, with an error in a change of 4.1% among films, against a bar of 3.5% and 19% for predicting no change", "least_change_taken_as_resolved": "7%"}, "dielectric constant κ": {"bar": "missed, with an error in a change of 37% (45% among films), against a bar of 15% and 90% for predicting no change", "least_change_taken_as_resolved": "57%"}, "Tauc gap": {"bar": "missed, with an error in a change of 23%, against a bar of 9% and 39% for predicting no change", "least_change_taken_as_resolved": "26%"}, "mean bond length": {"bar": "missed, with an error in a change of 2.7% among films, against a bar of 2% and 22% for predicting no change", "least_change_taken_as_resolved": "4%"}, "mean coordination number": {"bar": "missed, with an error in a change of 13% (15% among films), against a bar of 10% and 69% for predicting no change", "least_change_taken_as_resolved": "17%"}}}, "atoms_in_the_cell": {"Al": 28, "Hf": 5, "O": 60, "Si": 4}, "density_g_per_cm3": 4.261, "youngs_modulus_gpa": 154.74, "mean_coordination": 4.892, "mean_bond_length_angstrom": 1.856, "formation_energy_ev_per_atom": -3.253, "bulk_modulus_gpa": 99.965, "shear_modulus_gpa": 62.294, "failures": [], "structure_from_the_learned_potential": {"cubic_cell_side_angstrom": 10.21, "positions_angstrom": {"Al": [[0.457, 7.505, 2.397], [7.93, 9.303, 2.718], [1.24, 0.431, 9.279], [0.911, 2.827, 7.194], [3.2, 6.655, 3.721], [0.092, 4.555, 1.814], [5.938, 7.303, 3.171], [9.746, 2.434, 4.133], [2.627, 3.027, 5.394], [5.207, 8.314, 5.869], [3.296, 1.2, 1.134], [7.053, 1.178, 5.45], [0.526, 5.344, 4.743], [4.689, 0.953, 3.808], [8.274, 4.078, 6.435], [5.559, 5.173, 1.735], [5.755, 9.815, 0.993], [0.961, 8.724, 6.855], [3.377, 7.784, 1.267], [1.514, 5.707, 9.951], [6.269, 6.221, 7.413], [9.399, 2.715, 9.172], [1.214, 0.381, 4.842], [7.864, 4.467, 0.943], [6.89, 7.553, 10.106], [8.242, 5.942, 3.761], [0.255, 0.311, 1.692], [3.854, 3.635, 9.401]], "Hf": [[3.772, 0.63, 6.782], [8.364, 10.15, 8.826], [3.834, 8.179, 8.657], [2.742, 5.729, 6.894], [8.394, 8.682, 5.622]], "O": [[2.052, 6.389, 5.051], [0.278, 5.918, 8.741], [8.295, 2.529, 5.389], [1.838, 0.237, 0.842], [6.15, 1.981, 3.787], [3.99, 4.151, 5.817], [0.512, 3.936, 3.532], [4.198, 4.4, 0.861], [4.522, 0.343, 2.153], [6.735, 9.433, 9.765], [3.292, 1.529, 4.717], [0.096, 9.285, 5.32], [7.913, 10.193, 4.256], [4.888, 9.245, 7.345], [4.497, 6.682, 6.862], [9.639, 8.975, 2.171], [9.616, 7.56, 6.95], [7.945, 1.813, 8.895], [3.079, 2.456, 2.343], [2.701, 2.334, 7.091], [5.666, 7.095, 8.921], [0.189, 9.731, 8.132], [0.838, 2.114, 8.833], [4.575, 6.744, 2.045], [9.704, 0.568, 0.14], [1.399, 4.279, 6.065], [5.284, 10.04, 5.071], [0.484, 6.255, 1.187], [7.96, 5.669, 7.888], [0.749, 1.983, 5.53], [6.585, 3.367, 1.545], [6.8, 5.801, 0.575], [4.298, 8.947, 0.336], [2.593, 4.752, 8.737], [2.693, 7.04, 10.086], [7.655, 7.732, 3.838], [6.424, 5.606, 3.288], [6.52, 4.576, 6.309], [8.96, 5.162, 5.231], [0.58, 0.982, 3.292], [3.806, 1.988, 9.907], [8.689, 5.059, 2.336], [7.751, 10.185, 6.791], [3.152, 4.936, 3.205], [6.604, 8.347, 1.771], [2.239, 7.815, 2.633], [8.684, 2.34, 2.719], [1.683, 4.206, 0.976], [6.781, 7.554, 6.274], [4.625, 7.586, 4.349], [2.796, 10.043, 8.494], [9.343, 3.818, 0.318], [7.106, 0.589, 1.779], [2.341, 9.717, 5.916], [8.518, 7.729, 9.363], [9.517, 3.524, 7.567], [2.162, 7.554, 7.534], [5.097, 4.009, 8.245], [5.586, 2.014, 6.457], [10.013, 6.697, 3.774]], "Si": [[7.135, 2.099, 2.471], [9.179, 6.68, 8.284], [5.281, 3.602, 6.695], [2.983, 3.983, 1.933]]}}, "structure_relaxed_by_dft": {"cubic_cell_side_angstrom": 10.197, "positions_angstrom": {"Al": [[0.453, 7.502, 2.398], [7.914, 9.291, 2.705], [1.222, 0.418, 9.271], [0.914, 2.827, 7.199], [3.201, 6.652, 3.717], [0.087, 4.547, 1.821], [5.926, 7.296, 3.168], [9.737, 2.423, 4.133], [2.61, 3.022, 5.387], [5.207, 8.313, 5.869], [3.302, 1.183, 1.125], [7.042, 1.168, 5.44], [0.521, 5.344, 4.745], [4.678, 0.956, 3.81], [8.26, 4.068, 6.428], [5.544, 5.168, 1.734], [5.75, 9.809, 0.984], [0.964, 8.71, 6.837], [3.367, 7.785, 1.265], [1.511, 5.696, 9.942], [6.259, 6.212, 7.402], [9.38, 2.708, 9.164], [1.241, 0.384, 4.833], [7.85, 4.468, 0.935], [6.887, 7.543, 10.087], [8.224, 5.93, 3.761], [0.25, 0.314, 1.692], [3.86, 3.619, 9.381]], "Hf": [[3.772, 0.64, 6.795], [8.35, 10.134, 8.801], [3.825, 8.172, 8.644], [2.731, 5.719, 6.889], [8.392, 8.667, 5.597]], "O": [[2.049, 6.382, 5.046], [0.288, 5.902, 8.721], [8.289, 2.52, 5.38], [1.835, 0.233, 0.844], [6.138, 1.984, 3.782], [3.975, 4.146, 5.802], [0.514, 3.933, 3.535], [4.187, 4.393, 0.855], [4.524, 0.336, 2.16], [6.727, 9.416, 9.746], [3.277, 1.52, 4.719], [0.107, 9.284, 5.306], [7.894, 10.178, 4.243], [4.892, 9.243, 7.344], [4.493, 6.674, 6.854], [9.62, 8.962, 2.158], [9.613, 7.538, 6.919], [7.919, 1.812, 8.899], [3.081, 2.441, 2.333], [2.702, 2.347, 7.094], [5.661, 7.087, 8.907], [0.184, 9.711, 8.113], [0.835, 2.105, 8.831], [4.555, 6.74, 2.051], [9.689, 0.556, 0.136], [1.388, 4.28, 6.068], [5.291, 10.034, 5.067], [0.488, 6.245, 1.194], [7.948, 5.652, 7.878], [0.764, 1.985, 5.527], [6.572, 3.369, 1.542], [6.788, 5.806, 0.579], [4.29, 8.945, 0.336], [2.594, 4.737, 8.732], [2.691, 7.026, 10.076], [7.642, 7.717, 3.829], [6.407, 5.596, 3.288], [6.512, 4.574, 6.283], [8.946, 5.155, 5.231], [0.58, 0.982, 3.291], [3.839, 1.971, 9.891], [8.672, 5.056, 2.333], [7.747, 10.174, 6.771], [3.143, 4.93, 3.201], [6.588, 8.34, 1.77], [2.232, 7.817, 2.634], [8.678, 2.34, 2.716], [1.671, 4.188, 0.973], [6.783, 7.553, 6.276], [4.617, 7.587, 4.351], [2.782, 10.028, 8.49], [9.331, 3.816, 0.317], [7.098, 0.592, 1.771], [2.353, 9.698, 5.918], [8.516, 7.724, 9.339], [9.497, 3.509, 7.557], [2.157, 7.545, 7.522], [5.099, 4.011, 8.227], [5.58, 2.01, 6.446], [9.997, 6.697, 3.776]], "Si": [[7.124, 2.102, 2.465], [9.173, 6.666, 8.26], [5.273, 3.601, 6.673], [2.975, 3.97, 1.929]]}}, "run_times": ["melt and quench on the learned potential PET-MAD-S 1.6 (with VASP's single points, to correct its pressure), 6 runs (97 to 102 atoms): 5,295 to 8,649 s each on 4 vCPUs (AMD EPYC).", "r²SCAN+rVV10 relaxation in VASP, 6 runs (97 to 102 atoms): 232 to 544 s each on 16 vCPUs (AMD EPYC, Intel Xeon).", "r²SCAN response to a field in VASP, 4 runs (97 to 102 atoms): 439 to 1,080 s each on 16 vCPUs (AMD EPYC, Intel Xeon).", "r²SCAN+rVV10 force constants in VASP, 4 runs (97 to 102 atoms): 426 to 773 s each on 16 vCPUs (AMD EPYC).", "r²SCAN+rVV10 elastic constants in VASP, 6 runs (97 to 102 atoms): 624 to 1,234 s each on 16 vCPUs (AMD EPYC).", "HSE06 levels in VASP, 4 runs (97 to 102 atoms): 74 to 147 s each on 16 vCPUs (AMD EPYC, Intel Xeon).", "r²SCAN optical spectrum in VASP, 4 runs (97 to 102 atoms): 522 to 687 s each on 16 vCPUs (AMD EPYC)."]}